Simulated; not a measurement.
{"formula": "Mg3AsN", "space_group": "Pm-3m", "property": "band gap under pressure", "method": {"name": "r²SCAN, from cells of slightly less and more volume with the shape and atoms relaxed, at 0 K", "program": "dft", "known_error": "In our tests of r²SCAN on nine mostly stiff crystals without moments, the gap's dE/d ln V was on average 1.0 eV from the measured one and its dE/dP 7 meV per GPa, though a soft crystal's error per GPa can be many times that."}, "notes": ["The remaining notes are on the crystal's structure and ground state.", "The gap in r²SCAN is typically 20 to 30% too narrow, by our tests."], "caution": "Some of these results are doubtful; see the notes after them.", "structure": {"cell": {"a": 4.204}, "sites": [["Mg", "3c", 0, 0.5, 0.5], ["As", "1a", 0, 0, 0], ["N", "1b", 0.5, 0.5, 0.5]], "relaxed_in": "r²SCAN", "starting_structure": "a calculated one from the Materials Project"}, "values": {"gap_slope_with_pressure_meV_per_GPa": null, "gap_slope_with_log_volume_eV": null, "least_direct_gap_slope_with_log_volume_eV": null, "hydrostatic_bulk_modulus_GPa": 95.2}, "ground_state": {"method": "r²SCAN", "program": "dft", "energy_above_hull_meV_per_atom": 0, "band_gap_eV": 2.08, "magnetic_order": "none"}, "notes_on_the_results": {"notes": ["With 2% less and more volume (steps of 0.02 in ln V), and the shape and atoms relaxed, the pressure changes by +1.98 and −1.83 GPa, which is a bulk modulus of 95.2 GPa.", "The r²SCAN gap changes by −7 meV when squeezed and by −22 meV when stretched. Those make no single slope. The squeezed side alone gives a dE/d ln V of 0.36 eV and the stretched side −1.09, and neither counts as a result.", "The least direct gap changes by −7 meV when squeezed and by −9 meV when stretched. Those make no single slope. The squeezed side alone gives a dE/d ln V of 0.36 eV and the stretched side −0.45, and neither counts as a result."]}, "run_times": {"this_property": ["r²SCAN relaxation in a fixed cell, 3 runs (5 atoms, 500 k-points, 1 step): 6 to 8 s each on 4 vCPUs, summing to 20 s.", "r²SCAN single point with band energies, 3 runs (5 atoms, 128 k-points, bands at 19 k-points): 4 to 5 s each on 4 vCPUs (AMD EPYC), summing to 14 s.", "Together these used 2.3 vCPU-minutes."]}}